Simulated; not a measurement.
{"formula": "UCu2Ge2", "space_group": "I4/mmm", "property": "surface energy and work function", "of": {"face": "(1 0 3)", "termination": "Cu, with Ge at 0.30 Å beneath it as cut"}, "method": {"name": "r²SCAN on a slab", "program": "dft", "known_error": "In our r²SCAN tests on four faces of Fe and Ni, work functions were 0.25 to 1.0 eV too low, and Fe's mean surface energy matched measurement; other magnets' are untested."}, "notes": ["The slab was started in the crystal's magnetic order, and no other was tried at the face.", "Its f electrons can settle in other orbitals than the crystal's, which isn't checked directly. In our tests that moved a metal's surface energy by about 0.1 J/m², and made an oxide's far too high.", "The surface stress is rough: in our test on one face of a metal, it went from 0.8 to 1.9 N/m with the mesh and the thickness.", "The moments are sizes, for each element's outermost atoms, however deep those lie. Each is within a sphere whose radius is about 0.4 of its atom's shortest bond, so a change in that bond at the face changes the value by that alone.", "The cut breaks 18.4 U–Cu (3.27 to 3.28 Å), 12.3 U–Ge (3.11 to 3.18 Å), 6.1 Cu–Cu (2.85 to 2.92 Å), 6.1 Cu–Ge (2.43 Å) and 3.1 Ge–Ge (2.49 Å) bonds per nm², for the two new faces together.", "The slab is bare and stoichiometric. A learned potential (PET-OMat) chose its cut and starting positions, from which r²SCAN relaxed it, with its middle held. A reconstruction may have been missed, and no other thickness was tried.", "The values leave out spin–orbit coupling.", "The remaining notes are on the crystal's structure and ground state.", "A partly filled 5f shell has several states in r²SCAN, and a calculation can end in one that is up to 0.1 eV per atom above the lowest, with another gap and another ranking of the magnetic orders. In our tests, r²SCAN's volumes for metals with moments on uranium ran from 4% too small to 7% too large.", "DFT can miss strong correlation in the 5f bands of uranium, so the real states at the Fermi level may be quite different.", "r²SCAN can give a metal moments that are too large, or that the real one lacks, and can choose the wrong order."], "caution": "The crystal's structure or ground state is in some doubt; see the notes after the results.", "structure": {"cell": {"a": 4.085, "c": 10.253}, "sites": [["U", "2a", 0, 0, 0], ["Cu", "4d", 0, 0.5, 0.25], ["Ge", "4e", 0, 0, 0.3785]], "relaxed_in": "r²SCAN", "starting_structure": "a calculated one from the Materials Project", "slab": {"atoms": 80, "thickness_A": 10.5, "surface_cell": {"a": 10.16, "b": 12.85, "gamma": 90.3}}}, "values": {"surface_energy_J_per_m2": 1.13, "work_function_eV": 3.98, "tensile_surface_stress_averaged_over_directions_N_per_m": 0.8, "outer_atoms_move_out_from_slab_middle_A": {"Cu": -0.43}, "moment_within_spheres_of_topmost_atoms_μB": {"U": 2.46}, "their_moment_within_spheres_in_the_crystal_μB": {"U": 2.51}}, "ground_state": {"method": "r²SCAN", "program": "dft", "energy_above_hull_meV_per_atom": 0, "magnetic_order": "antiferromagnetic"}, "notes_on_the_results": {"notes": ["The remaining notes are on the crystal's structure and ground state.", "The ground state's moments on uranium are the spins alone, without the orbital moments that spin–orbit coupling brings. The real moments on uranium, and their order, may be quite different, and in many such metals they vanish.", "In its magnetic order, a distortion strains the crystal by up to 1.2% and shifts atoms by up to 0.01 Å, which is averaged out in the structure that is given."]}, "run_times": {"this_property": ["The learned potential PET-OMat, first guess at the structure, which DFT may not use (20 atoms): 9 s on 4 vCPUs (Intel Xeon).", "The learned potential PET-OMat, screening and relaxations of candidate slabs, 3 runs (at most 96 atoms): from 42 s (1 face) to 3.6 min (7 faces) on 16 vCPUs, summing to 6.0 min.", "r²SCAN relaxation in a fixed cell, 3 runs (spin-polarised, cell with vacuum): from 15 min (60 atoms, 21 k-points, 5 steps) to 42 min (60 atoms, 21 k-points, 6 steps) on 16 vCPUs (Intel Xeon), summing to 75 min.", "r²SCAN relaxation in a fixed cell (80 atoms, 16 k-points, spin-polarised, cell with vacuum, 5 steps): 16 min on 32 vCPUs (Intel Xeon).", "r²SCAN single point (80 atoms, 30 k-points, spin-polarised, cell with vacuum): 15 min on 32 vCPUs (Intel Xeon).", "r²SCAN single point, 4 runs (spin-polarised): from 8.3 min to 28 min (both of those: 60 atoms, 40 k-points, cell with vacuum) on 16 vCPUs (Intel Xeon), summing to 57 min.", "r²SCAN single point, with its SCF unconverged, 2 runs (80 atoms, 25 k-points, spin-polarised, cell with vacuum): 2.9 to 5.4 h each on 32 vCPUs (Intel Xeon).", "r²SCAN single point, out of memory (80 atoms, 25 k-points, spin-polarised, cell with vacuum): 3 s on 32 vCPUs (Intel Xeon).", "Together these used 318 vCPU-hours.", "These runs were for 4 cuts of its faces together."]}}